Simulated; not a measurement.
{"formula": "Dy3Rh3Ga8", "space_group": "Immm", "property": "orbital make-up of the electronic states", "method": {"name": "r²SCAN, with Löwdin's projections of the states", "program": "our DFT code", "known_error": "In our tests on 61 crystals, our DFT code and VASP agreed within 0.05 eV on a centre and 1 point on a share nine times in ten, but another choice of orbitals often changes a share by 10 to 60% of itself, and typically moves a centre by 0.1 eV, or by 0.3 for an early metal's d and 0.7 for a metal's p."}, "notes": ["Our DFT code projects the states on free atoms' orbitals, made orthogonal by Löwdin's method, and our own script averages over energy, so counts and shares are approximate.", "A shell's centre is the mean energy of the middle 80% of its filled states, over all its element's atoms, and its marks are the means around their 10% and 90% points. Its count includes its share of the bonds, so a formally empty shell has one too.", "Energies are from the Fermi level, and states are counted down to −12 eV, or −17 for Dy 5d, Ga 4s and Ga 4p. A shell may have gaps between its marks, so its centre is a mean and needn't be a level. Weight in a distant band can pull a mark far out, and the centre too.", "Densities of states are of both spins, and are converged to about 5%, except beside narrow peaks and in dips. Those at the Fermi level are averaged over about 0.1 eV, so beside a steep edge they take in its tail.", "The rest of the states lies in shells that aren't named, such as most elements' outer s, or in no orbital, as between the atoms. Most metals' empty p shells aren't projected on, so their neighbours' counts and shares take in part of that weight.", "The d shell of Dy is wide enough to take in part of the neighbours' states, so its weight in the filled states and at the Fermi level can be too high.", "The remaining notes are on the crystal's structure and ground state.", "Dy is calculated as trivalent, with its 4f electrons held in the core, so their moment and levels are left out. Its PAW file is pslibrary's, regenerated with an added f projector that was set by agreement with VASP."], "values": {"filled_shells": {"Dy 5d": {"electrons_per_atom": 2.1, "centre_eV": -2.66, "lower_mark_eV": -7.2, "upper_mark_eV": -0.4}, "Rh 4d": {"electrons_per_atom": 8.3, "centre_eV": -2.61, "lower_mark_eV": -4.5, "upper_mark_eV": -1.1}, "Ga 4s": {"electrons_per_atom": 1.0, "centre_eV": -6.96, "lower_mark_eV": -9.7, "upper_mark_eV": -2.6}, "Ga 4p": {"electrons_per_atom": 2.2, "centre_eV": -3.32, "lower_mark_eV": -7.8, "upper_mark_eV": -0.6}}, "states_at_the_fermi_level_per_eV_per_atom": 0.51, "mean_states_per_eV_per_atom_in_ranges_from_the_fermi_level": {"−1.5 to 0 eV": 0.55, "−0.3 to 0 eV": 0.51, "0 to 0.3 eV": 0.42, "0 to 1.5 eV": 0.28}, "shares_at_the_fermi_level_percent": {"Ga 4p": 37, "Rh 4d": 29, "Dy 5d": 24, "Ga 4s": 3, "the rest": 5}, "states_at_the_fermi_level_per_eV_per_atom_of_its_element": {"Dy 5d": 0.58, "Rh 4d": 0.7, "Ga 4s": 0.031, "Ga 4p": 0.34}}, "structure": {"cell": {"a": 4.164, "b": 9.712, "c": 12.258}, "sites": [["Dy", "2a", 0, 0, 0], ["Dy", "4i", 0, 0, 0.3297], ["Rh", "2d", 0.5, 0, 0.5], ["Rh", "4h", 0, 0.2221, 0.5], ["Ga", "8l", 0, 0.2825, 0.1226], ["Ga", "8l", 0, 0.3696, 0.3299]], "relaxed_in": "r²SCAN", "starting_structure": "a calculated one from the Materials Project"}, "ground_state": {"method": "r²SCAN", "program": "our DFT code", "energy_above_hull_meV_per_atom": 37, "magnetic_order_without_4f_moments": "none"}, "notes_on_the_results": {"notes": ["Within 1.5 eV of the Fermi level the density of states, per eV and atom and averaged over about 0.1 eV, is highest (0.87) at −1.45 eV. Within 1.5 eV of the Fermi level it is lowest (0.14) at +1.45 eV."]}, "run_times": {"this_property": ["Our DFT code, r²SCAN single point with density of states (14 atoms, 9×9×9 k-mesh, 17×17×17 k-mesh for the density of states): 2.1 min on 16 vCPUs (AMD EPYC)."]}}